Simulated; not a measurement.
{"formula": "K4Ti3S14", "space_group": "C2/c", "property": "relaxed structure and formation energy", "method": {"name": "r²SCAN", "program": "dft", "known_error": "On compounds other than oxides and halides in our tests, it missed measured formation enthalpies by 0.06 eV per atom and volumes by 1.6% on average. Its competing phases and elements may have used any of our builds. Put on one zero, their energies agreed within 0.13 meV per atom in nine of ten, but about one magnetic run in fifty ended in another state."}, "notes": ["A learned potential took the relaxation's first steps, and DFT finished it. No distortion of lower symmetry was looked for, except any that an order of spins or orbitals brings, so the crystal may be unstable against one.", "The hull is built from a list of measured and predicted phases of these elements, in the same method. Most of those were relaxed by a learned potential and then loosely by DFT, which in a few left the potential's cell as it was.", "In our tests the cohesive energies of 22 transition metals missed by 0.4 eV per atom on average, and a compound carries its elements' errors in proportion.", "A label such as K1 counts that element's sites, in the structure's order.", "The formation energy is relative to bcc K, ω-Ti (lower in r²SCAN than its usual form) and orthorhombic S₈.", "Our list of phases has no other structure of this formula, so none was compared.", "The gap in r²SCAN is typically 20 to 30% too narrow, by our tests."], "structure": {"cell": {"a": 21.122, "b": 8, "c": 13.053, "beta": 112.45}, "sites": [["K", "8f", 0.0718, 0.2404, 0.1476], ["K", "8f", 0.2007, 0.3212, 0.6103], ["Ti", "4e", 0, 0.7363, 0.25], ["Ti", "8f", 0.1676, 0.2539, 0.9153], ["S", "8f", 0.0385, 0.3479, 0.6016], ["S", "8f", 0.0696, 0.0852, 0.9196], ["S", "8f", 0.0863, 0.4883, 0.8689], ["S", "8f", 0.0954, 0.1616, 0.706], ["S", "8f", 0.1474, 0.0503, 0.399], ["S", "8f", 0.1733, 0.481, 0.3343], ["S", "8f", 0.2208, 0.2903, 0.1031]], "relaxed_in": "r²SCAN", "before_relaxation": {"source": "a calculated one from the Materials Project", "space_group": "C2/c", "cell": {"a": 21.134, "b": 8.001, "c": 13.05, "beta": 112.54}, "sites": [["K", "8f", 0.0711, 0.2405, 0.1477], ["K", "8f", 0.2009, 0.3214, 0.6114], ["Ti", "4e", 0, 0.7359, 0.25], ["Ti", "8f", 0.1675, 0.2537, 0.9154], ["S", "8f", 0.0389, 0.3479, 0.6021], ["S", "8f", 0.0697, 0.085, 0.9199], ["S", "8f", 0.0863, 0.4885, 0.869], ["S", "8f", 0.0954, 0.162, 0.706], ["S", "8f", 0.1472, 0.0506, 0.3999], ["S", "8f", 0.173, 0.4805, 0.3348], ["S", "8f", 0.2209, 0.2904, 0.1035]]}}, "values": {"formation_energy_eV_per_atom": -1.162, "energy_above_hull_meV_per_atom": 0, "cohesive_energy_eV_per_atom": 3.96, "band_gap_eV": 1.45, "gap_is_direct": true, "least_direct_gap_eV": 1.45, "density_g_per_cm3": 2.44, "volume_Å3_per_atom": 24.27, "magnetic_order": "none", "dimensions_of_bonding": 3, "is_polar": false, "nearest_neighbours_Å": {"S–S": 2.07, "Ti–S": 2.29, "K–S": 3.14}, "neighbours": {"K1 and K2": "10 S at 3.14 to 3.92 Å [1 more S at 4.26 to 4.38 Å]", "Ti1": "8 S at 2.44 to 2.61 Å", "Ti2": "7 S at 2.29 to 2.67 Å", "S1 and S5": "1 S at 2.07 Å, 1 Ti at 2.46 to 2.47 Å (S–S–Ti 64 to 66°) and 3 K at 3.31 to 3.42 Å", "S2": "1 S at 2.07 Å, 2 Ti at 2.49 and 2.57 Å and 2 K at 3.21 and 3.80 Å", "S3": "1 S at 2.07 Å, 2 Ti at 2.46 and 2.61 Å and 3 K (1 at 3.50, 1 at 3.53 and 1 at 3.92 Å)", "S4": "1 S at 2.07 Å, 2 Ti at 2.44 and 2.67 Å and 2 K at 3.20 and 3.30 Å", "S6": "1 S at 2.07 Å, 1 Ti at 2.39 Å (S–S–Ti 66°) and 4 K at 3.20 to 3.66 Å", "S7": "2 Ti at 2.29 and 2.48 Å (89° apart) and 3 K (1 at 3.14, 1 at 3.44 and 1 at 3.58 Å)"}, "shortest_distances_of_other_pairs_Å": {"Ti–Ti": 3.34}, "lowest_mixture_of_other_formulas": [{"formula": "K2TiS3", "space_group": "C2/c", "share_of_atoms": 0.514, "formation_energy_eV_per_atom": -1.598, "structure_is_from": "the Materials Project"}, {"formula": "S", "share_of_atoms": 0.295}, {"formula": "KTi3S6", "space_group": "R-3", "share_of_atoms": 0.191, "formation_energy_eV_per_atom": -1.623, "structure_is_by_analogy": true}], "energy_above_that_mixture_meV_per_atom": -32}, "notes_on_the_results": {"notes": ["Through its 8 S, Ti1 shares faces with 2 Ti. Through its 7 S, Ti2 shares a face with 1 Ti, and an edge with 1 Ti. That count leaves out K.", "The relaxed crystal is itself among the listed phases, one from the Materials Project, and the Materials Project or the COD lists a sample in its space group.", "No moments survive from a start with parallel spins.", "The band gap is direct, at Γ."]}, "run_times": {"relaxation_and_ground_state": ["The learned potential PET-MAD, first guess at the structure, which DFT may not use (42 atoms): 11 s on 4 vCPUs (Intel Xeon).", "r²SCAN single point, 2 runs (42 atoms): 14 s (45 k-points) and 15 s (12 k-points, spin-polarised) on 16 vCPUs (AMD EPYC).", "r²SCAN relaxation (42 atoms, 12 k-points, 7 steps): 20 s on 16 vCPUs (AMD EPYC).", "r²SCAN single point with band energies, 2 runs (42 atoms, 12 k-points): 18 s (bands at 13 k-points) and 29 s (bands at 50 k-points) on 16 vCPUs (AMD EPYC).", "Together these used 26 vCPU-minutes."]}}